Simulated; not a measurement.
{"formula": "Y6Ru5In", "space_group": "Cmmm", "property": "Mössbauer parameters", "of": {"nucleus": "99Ru"}, "method": {"name": "r²SCAN", "program": "dft", "known_error": "In our tests its isomer shifts missed 11 measured ones by 0.06 mm/s on average, of a range of 1.9."}, "notes": ["The parameters are for atoms at rest. Velocities are for the γ ray of 89.4 keV. The coupling is eQVzz, for the excited level's tabulated quadrupole moment Q of +231 mb (Stone, IAEA, INDC(NDS)-0833, 2021). A site's number counts its element's sites in the structure's order.", "The isomer shift is against Ru metal, from the density at the nucleus by a straight line that is fitted to the measured shifts of 11 sites. Four of those are complex ions, which we calculated in salts of our own choice. We haven't compared this nucleus's calculated couplings with measured ones.", "Spin–orbit coupling is left out, which can move the gradients at and beside In. In our tests it moved some heavy elements' by next to nothing, and Bi's in Bi₂Se₃ by over half.", "Where the asymmetry is near 1, the signs and Vzz's axis say little."], "values": {"sites": {"Ru1": {"isomer_shift_mm_per_s": -0.14, "quadrupole_coupling_mm_per_s": 0.35, "Vzz_1e21_V_per_m2": 4.5, "asymmetry": 0.86, "Vzz_axis": "along c"}, "Ru2": {"isomer_shift_mm_per_s": -0.17, "quadrupole_coupling_mm_per_s": 0.08, "Vzz_1e21_V_per_m2": 1.08, "asymmetry": 0.01, "Vzz_axis": "along b"}, "Ru3": {"isomer_shift_mm_per_s": -0.2, "quadrupole_coupling_mm_per_s": -0.16, "Vzz_1e21_V_per_m2": -2.12, "asymmetry": 0.13, "Vzz_axis": "along c"}}, "mean_isomer_shift_mm_per_s": -0.18}, "structure": {"cell": {"a": 4.867, "b": 14.614, "c": 6.929}, "sites": [["Y", "4k", 0, 0, 0.232], ["Y", "8n", 0, 0.3269, 0.244], ["Ru", "2b", 0.5, 0, 0], ["Ru", "4i", 0, 0.1665, 0], ["Ru", "4j", 0, 0.163, 0.5], ["In", "2c", 0.5, 0, 0.5]], "relaxed_in": "r²SCAN", "starting_structure": "a calculated one from the Alexandria database"}, "ground_state": {"method": "r²SCAN", "program": "dft", "energy_above_hull_meV_per_atom": 31, "magnetic_order": "none"}, "notes_on_the_results": {"notes": ["At Ru1, a coarser mesh of k-points changes the quadrupole coupling by 0.02 mm/s.", "At Ru2, a coarser mesh of k-points changes the quadrupole coupling by 0.02 mm/s.", "At Ru3, a coarser mesh of k-points changes the quadrupole coupling by 0.01 mm/s.", "By Löwdin's projections, Ru1's d orbitals hold 7.55 electrons, and dxy + dx²−y² − (dxz + dyz)/2 − dz² is +0.06, with z along the axis of Vzz; Ru2's d orbitals hold 7.55 electrons, and dxy + dx²−y² − (dxz + dyz)/2 − dz² is −0.01, with z along the axis of Vzz; Ru3's d orbitals hold 7.55 electrons, and dxy + dx²−y² − (dxz + dyz)/2 − dz² is −0.01, with z along the axis of Vzz. These counts move charge from anions to cations, so they compare only between sites with like neighbours, and to about 0.03 electron. A positive imbalance makes Vzz more positive, but uneven p orbitals, which aren't counted, often outweigh it."]}, "run_times": {"this_property": ["r²SCAN single point with electric field gradients, 2 runs (12 atoms): 11 s (360 k-points) and 19 s (750 k-points) on 16 vCPUs (AMD EPYC).", "r²SCAN single point (12 atoms, 360 k-points): 15 s on 16 vCPUs (AMD EPYC).", "Together these used 12 vCPU-minutes."]}}